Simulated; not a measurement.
{"formula": "TlIn2TiI6", "space_group": "P1", "property": "effective masses", "method": {"name": "r²SCAN+U+rVV10 without spin–orbit coupling or phonons, as the bare bands' conductivity masses, averaged over each edge's carriers at 300 K", "program": "The DFT code and BoltzTraP2 26.3.1"}, "notes": ["A carrier's mass is the harmonic mean over directions.", "The distance to the next band is the least at one k-point, among the states within 0.1 eV of the edge.", "A density-of-states mass is that of one band with both spins which would hold as many carriers.", "Spin–orbit coupling on its heavy atoms can change the masses markedly.", "The moments are held in their order, which a real crystal may have lost at 300 K. Another order, even of nearly the same energy, can halve or double a heavy mass.", "These masses can depend strongly on the U, and with the same U two codes differed by a quarter in one of our tests. Real carriers in such a crystal may hop as small polarons, which are left out.", "Coordinates of k are in the reciprocal axes of the conventional cell.", "The remaining notes are on the crystal's structure and ground state.", "In our tests on five chlorides and bromides, the gap in r²SCAN with a U was up to 1.5 eV too narrow.", "r²SCAN+U+rVV10 can choose the wrong magnetic order, or give one to a crystal that really has none.", "A U can give moments to a compound with one d electron that really has none, as it does the metal SrVO₃, and VO₂, whose ions really pair.", "With a U, an order of the d orbitals can distort a crystal far more than it really does."], "caution": "Some of these results are doubtful; see the notes after them.", "structure": {"cell": {"a": 8.25, "b": 8.256, "c": 8.295, "alpha": 61.27, "beta": 61.59, "gamma": 61.34}, "sites": [["Tl", "1a", 0, 0, 0], ["In", "1a", 0.2789, 0.2773, 0.2752], ["In", "1a", 0.8009, 0.7964, 0.8011], ["Ti", "1a", 0.4893, 0.4897, 0.4919], ["I", "1a", 0.1427, 0.6834, 0.3903], ["I", "1a", 0.2714, 0.6137, 0.8232], ["I", "1a", 0.3871, 0.1438, 0.6858], ["I", "1a", 0.6156, 0.8175, 0.2764], ["I", "1a", 0.6831, 0.3855, 0.1463], ["I", "1a", 0.8217, 0.2706, 0.6149]], "relaxed_in": "r²SCAN+U+rVV10 (U = 1.4 eV on Ti)", "starting_structure": "a calculated one from the Alexandria database"}, "values": {"electron_mass_mₑ": 3.2, "electron_masses_by_direction_mₑ": {"at 24° from the normal to the ac plane": 1.6, "at 6° from [10−1]": 3.8, "at 7° from [111]": 16}, "electron_density_of_states_mass_mₑ": 2.4, "effective_density_of_conduction_states_at_300_K_per_cm3": 9.2e+19, "conduction_bottom_at": "zone-boundary point k = (0.5, 0.5, 0.5)", "distance_to_the_next_conduction_band_of_its_spin_eV": 0.12, "distance_to_the_conduction_bottom_of_the_other_spin_eV": 0.77, "hole_mass_mₑ": 3.2, "hole_masses_by_direction_mₑ": {"at 6° from [10−1]": 2.1, "at 7° from the normal to the ac plane": 3.2, "at 7° from [101]": 7.0}, "hole_density_of_states_mass_mₑ": 3.8, "effective_density_of_valence_states_at_300_K_per_cm3": 1.9e+20, "valence_top_at": "zone-boundary point k = (0.5, 0.5, 0)", "distance_to_the_next_valence_band_of_its_spin_eV": 0.08, "distance_to_the_valence_top_of_the_other_spin_eV": 0.12}, "ground_state": {"method": "r²SCAN+U+rVV10", "program": "dft", "energy_above_hull_meV_per_atom": 79, "magnetic_order": "ferromagnetic", "kind_of_order_is_decided_in_this_method": false}, "notes_on_the_results": {"notes": ["HSE06 puts the valence top near k = (0.2, 0.44, −0.28), so the holes' masses may differ from these.", "The remaining notes are on the crystal's structure and ground state.", "The crystal's structure is within 0.1 Å of space group R3.", "The crystal's relaxation began in space group R3 with 10 atoms in the primitive cell, and didn't keep that symmetry.", "The magnetic order is undecided, since the lowest states are too close to rank with confidence. The spins lie 8.2 Å or more apart and hardly couple, so they would be paramagnetic at all but the lowest temperatures."], "on_the_method": {"known_error": "We have no test on magnets or on bands as narrow as its electrons' and holes', whose masses depend strongly on the functional and the U, and whose real carriers often hop as small polarons."}}, "run_times": {"this_property": ["r²SCAN+U+rVV10 single point with band energies, 5 runs (10 atoms, 144 k-points, spin-polarised): from 31 s (bands at 63 k-points) to 9.5 min (bands at 292 k-points) on 16 vCPUs, summing to 15 min.", "BoltzTraP2, band interpolation and Boltzmann transport (10 atoms, 6 bands, 579 irreducible k-points): 7 s on 4 vCPUs (AMD EPYC).", "Together these used 4.0 vCPU-hours."]}}